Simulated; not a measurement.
{"material": "YCu₅ on Ge(001)", "family": "metallic compounds on silicon and germanium", "design": {"semiconductor": "Ge", "face": "(001)", "contact": "YCu5"}, "name": "YCu₅ on Ge(001)", "semiconductor": "Ge", "semiconductor_face": "(001)", "contact": "YCu5", "contact_structure": "relaxed from COD 2106139", "contact_space_group": "P6/mmm", "spin": "none, so any magnetic order is left out", "terminating_element": null, "segregated_element": null, "method": "Periodic cells of alternating semiconductor and contact, each with two interfaces and its own orientation of the contact, which takes the strain. The learned potential PET-MAD chose each cell's endings and arrangement. Our DFT code then relaxed all but the semiconductor's middle in r²SCAN (PAW, 480 eV). A barrier joins r²SCAN's Fermi level to the bulk's HSE06 band edges through the electrostatic potential in that middle, with spin–orbit coupling in the valence edge. It and the interface energy are means of the cell's two interfaces. The interface energy is against the bulk semiconductor and the strained contact, whose strain energy is the learned potential's, at the chemical potentials given, which are in the middle of any range that is left free, and against the pure element for any added atoms. That with no reservoir has each cell at the potentials that favour it least, of those that the two crystals allow. A relaxation has settled once its forces are under 0.12 eV/Å and the next step promises under 0.03 eV, or once they are under 0.35 eV/Å and two steps have gained under 0.03 eV.", "check_against_measurements": {"summary": "This method failed its comparison with measurements on such contacts. Against published barriers of 12 compound contacts on Si and Ge, half of them sputtered nitrides and most with one reading, it was 0.30 eV off (root mean square). The difference between two contacts was 0.36 eV off, which is worse than the 0.26 eV of predicting none, and had the right sign in only 7 of 18 pairs that differ by 0.2 eV or more. Three of the nitrides, including the worst miss, had an amorphous layer at the interface, which the calculation lacks, but it fails without them too. SiGe and interface energies are unchecked. So these values are this method's, and aren't known to be a real contact's.", "properties": {}}, "known_limit": "In the comparison with measurements, six of the seven contacts on Ge whose electron barriers were calculated under 0.35 eV measure 0.49 to 0.60 eV. So a low calculated electron barrier on Ge, or a high one for holes, is probably not a real contact's.", "notes": ["every interface is clean and at 0 K; the search lets the outer 3 to 4 Å of each crystal mix, which for a reactive metal can take up most or all of the contact, as that may be only 11 Å thick", "the search is short and can miss the lowest arrangement, and the barriers have no image lowering or band bending", "the k-mesh is shifted to leave out the zone's centre, so states at a band's very edge aren't sampled; a negative barrier means that the Fermi level lies in the band, and its size is rough", "VASP supplied the band edges' small steps from the k-mesh to the true extrema, and the spin–orbit shift"], "caution": "Some of these results are doubtful; see the notes after them.", "electron_barrier_eV": 0.4, "hole_barrier_eV": 0.25, "hse06_band_gap_eV": 0.65, "interface_energy_J_per_m2": 0.17, "interface_energy_with_no_reservoir_J_per_m2": 0.48, "values_are": "means over the cells", "cells_without_a_result": 0, "barrier_standard_error_eV": 0.12, "barrier_standard_error_is": "from the difference between a cell's two interfaces", "chemical_potentials_against_the_elements_eV": {"Ge": 0.0, "Y": -0.6, "Cu": -0.12}, "cells": [{"contact_face": "(10-10)", "contact_strains_percent": [-1.1, -5.7], "area_angstrom2": 112.7, "formula": "Cu96Ge110Y27", "electron_barrier_eV": 0.4, "hole_barrier_eV": 0.25, "interface_energy_J_per_m2": 0.11, "depth_of_the_deepest_atom_whose_bonding_differs_from_the_bulks_angstrom": 4.3, "k_mesh": [4, 2, 1], "largest_force_eV_per_angstrom": 0.069, "relaxation_settled": true, "thickest_mixed_layer_angstrom": 4.0, "contact_atoms": 123, "contact_atoms_over_3.6_angstrom_from_the_semiconductors": 68, "structure_from_the_learned_potential": {"lattice_angstrom": [[4.013, 8.027, 0.0], [-12.04, 4.013, 0.0], [0.235, -3.822, 38.304]], "species": ["Cu", "Cu", "Cu", "Cu", "Cu", "Cu", "Cu", "Cu", "Cu", "Cu", "Cu", "Cu", "Cu", "Cu", "Cu", "Cu", "Cu", "Cu", "Cu", "Cu", "Cu", "Cu", "Ge", "Cu", "Cu", "Y", "Y", "Cu", "Ge", "Ge", "Y", "Y", "Ge", "Cu", "Ge", "Cu", "Y", "Ge", "Cu", "Cu", "Y", "Ge", "Y", "Y", "Cu", "Ge", "Ge", "Ge", "Ge", "Ge", "Ge", "Ge", "Ge", "Ge", "Ge", "Ge", "Ge", "Ge", "Ge", "Ge", "Ge", "Ge", "Ge", "Ge", "Ge", "Ge", "Ge", "Ge", "Ge", "Ge", "Ge", "Ge", "Ge", "Ge", "Ge", "Ge", "Ge", "Ge", "Ge", "Ge", "Ge", "Ge", "Ge", "Ge", "Ge", "Ge", "Ge", "Ge", "Ge", "Ge", "Ge", "Ge", "Ge", "Ge", "Ge", "Ge", "Ge", "Ge", "Ge", "Ge", "Ge", "Ge", "Ge", "Ge", "Ge", "Ge", "Ge", "Ge", "Ge", "Ge", "Ge", "Ge", "Ge", "Ge", "Ge", "Ge", "Ge", "Ge", "Ge", "Ge", "Ge", "Ge", "Ge", "Ge", "Ge", "Ge", "Ge", "Ge", "Ge", "Ge", "Ge", "Ge", "Ge", "Ge", "Ge", "Ge", "Ge", "Ge", "Ge", "Ge", "Ge", "Y", "Ge", "Y", "Ge", "Ge", "Ge", "Ge", "Cu", "Y", "Cu", "Y", "Ge", "Cu", "Y", "Y", "Cu", "Y", "Ge", "Cu", "Cu", "Cu", "Cu", "Cu", "Cu", "Cu", "Cu", "Cu", "Cu", "Cu", "Cu", "Cu", "Cu", "Cu", "Cu", "Cu", "Cu", "Cu", "Cu", "Cu", "Cu", "Cu", "Cu", "Cu", "Cu", "Y", "Y", "Y", "Y", "Y", "Y", "Cu", "Cu", "Cu", "Cu", "Cu", "Cu", "Cu", "Cu", "Cu", "Cu", "Cu", "Cu", "Cu", "Cu", "Cu", "Cu", "Cu", "Cu", "Cu", "Cu", "Cu", "Cu", "Cu", "Cu", "Cu", "Cu", "Cu", "Cu", "Cu", "Cu", "Y", "Y", "Y", "Y", "Y", "Y", "Cu", "Cu", "Cu", "Cu", "Cu", "Cu"], "cartesian_positions_angstrom": [[-6.458, 10.821, -16.238], [-1.2, 2.81, -16.261], [-0.562, 8.852, -16.309], [2.194, 4.879, -16.082], [-3.953, 6.94, -15.907], [-4.882, 4.701, -15.822], [-1.47, 6.794, -15.746], [1.154, 2.817, -15.677], [-6.455, 6.585, -15.63], [-7.293, 4.281, -15.519], [-3.486, 2.862, -15.616], [1.834, 8.805, -15.591], [-0.22, 4.788, -15.582], [-9.586, 4.836, -15.467], [-7.483, 8.83, -15.425], [3.283, 6.902, -15.469], [-4.15, 10.013, -15.432], [0.861, 6.777, -14.807], [-5.708, 2.5, -14.779], [0.09, 1.031, -14.596], [-2.674, 5.035, -14.633], [-8.692, 7.005, -14.556], [-5.531, 8.248, -14.133], [0.038, 8.834, -13.897], [2.317, 5.136, -13.508], [-2.715, 8.017, -13.516], [-6.441, 10.914, -13.296], [2.446, 7.822, -13.285], [-8.32, 5.039, -13.242], [-0.442, 5.531, -13.282], [-1.961, 2.661, -13.158], [-5.313, 5.156, -13.12], [-10.703, 6.671, -13.139], [-7.457, 2.768, -13.139], [-4.977, 2.345, -12.296], [-2.451, 5.391, -12.13], [-7.852, 7.624, -11.676], [-8.664, 10.489, -11.563], [-0.015, 1.045, -11.542], [-4.605, 9.149, -11.535], [0.265, 7.768, -11.185], [-3.952, 6.816, -11.043], [0.151, 4.078, -10.752], [-8.052, 3.909, -10.56], [-6.543, 10.125, -10.281], [-2.352, 9.621, -10.293], [-1.985, 1.951, -10.19], [-9.996, 5.991, -10.13], [-6.004, 5.988, -10.0], [-1.882, 5.981, -9.83], [1.999, 6.005, -9.626], [-6.089, 8.217, -8.825], [-10.153, 3.882, -8.637], [-5.929, 3.876, -8.61], [-2.026, 3.875, -8.533], [2.056, 8.154, -8.457], [-1.936, 7.99, -8.47], [-9.942, 7.869, -8.4], [-4.091, 8.073, -7.245], [-8.038, 4.0, -7.188], [-7.89, 8.003, -7.09], [-4.014, 3.996, -7.097], [0.0, 3.998, -7.084], [0.046, 8.08, -7.044], [-12.0, 4.044, -7.058], [0.008, 2.022, -5.646], [0.005, 6.032, -5.676], [-8.011, 5.99, -5.697], [-8.027, 10.022, -5.682], [-4.015, 2.03, -5.635], [-4.028, 6.076, -5.738], [-4.019, 10.028, -5.725], [-6.02, 10.033, -4.257], [-10.033, 6.02, -4.257], [-6.02, 2.007, -4.257], [-6.02, 6.02, -4.257], [2.007, 6.02, -4.257], [-2.007, 2.007, -4.257], [-2.007, 6.02, -4.257], [-10.033, 4.013, -2.838], [-10.033, 8.027, -2.838], [-6.02, 4.013, -2.838], [-6.02, 8.027, -2.838], [2.007, 8.027, -2.838], [-2.007, 4.013, -2.838], [-2.007, 8.027, -2.838], [-4.013, 8.027, -1.419], [-8.027, 4.013, -1.419], [0.0, 8.027, -1.419], [-4.013, 4.013, -1.419], [-8.027, 8.027, -1.419], [0.0, 0.0, -1.419], [0.0, 4.013, -1.419], [-4.013, 10.033, 0.0], [-8.027, 6.02, 0.0], [-4.013, 2.007, 0.0], [-4.013, 6.02, 0.0], [-8.027, 10.033, 0.0], [0.0, 2.007, 0.0], [0.0, 6.02, 0.0], [-2.007, 6.02, 1.419], [-6.02, 2.007, 1.419], [2.007, 6.02, 1.419], [-2.007, 2.007, 1.419], [-6.02, 6.02, 1.419], [-6.02, 10.033, 1.419], [-10.033, 6.02, 1.419], [-2.007, 8.027, 2.838], [-6.02, 4.013, 2.838], [2.007, 8.027, 2.838], [-2.007, 4.013, 2.838], [-6.02, 8.027, 2.838], [-10.033, 4.013, 2.838], [-10.033, 8.027, 2.838], [0.0, 4.013, 4.257], [0.0, 8.027, 4.257], [-8.027, 8.027, 4.257], [0.0, 0.0, 4.257], [-4.013, 4.013, 4.257], [-4.013, 8.027, 4.257], [-8.027, 4.013, 4.257], [0.038, 6.014, 5.728], [-3.952, 2.006, 5.708], [-8.101, 10.009, 5.723], [-0.014, 2.017, 5.614], [-3.953, 6.019, 5.618], [-4.069, 10.047, 5.683], [-8.041, 6.014, 5.728], [-2.018, 6.0, 7.08], [-1.89, 1.99, 7.124], [-2.013, 10.017, 7.05], [-6.094, 9.882, 7.138], [-5.861, 6.022, 7.097], [-10.208, 6.112, 7.162], [1.986, 6.007, 7.29], [-2.254, 7.974, 8.476], [-1.93, 4.014, 8.548], [-10.261, 3.904, 8.531], [2.107, 8.081, 8.646], [-5.94, 3.958, 8.609], [-6.007, 7.952, 8.751], [-8.094, 5.906, 8.942], [1.992, 4.216, 9.033], [-3.972, 9.985, 9.594], [-0.166, 8.609, 9.589], [-3.878, 3.142, 9.83], [-0.22, 4.902, 10.117], [3.985, 7.874, 10.432], [-9.585, 4.113, 10.762], [-7.719, 8.825, 11.066], [-2.101, 3.961, 11.418], [-1.83, 7.106, 11.445], [-4.747, 7.953, 11.579], [1.511, 5.951, 11.472], [-5.209, 5.08, 11.526], [1.013, 2.645, 11.566], [-5.364, 2.06, 11.552], [-2.375, 0.963, 11.696], [-8.089, 5.944, 11.736], [-7.514, 3.509, 12.045], [-5.49, 10.215, 12.221], [-0.305, 4.967, 12.858], [-3.134, 9.231, 12.943], [3.246, 6.896, 12.897], [-6.401, 7.114, 13.161], [-3.686, 3.068, 13.091], [-9.64, 4.685, 13.147], [-2.612, 5.026, 13.721], [2.026, 4.963, 13.706], [-1.312, 2.965, 13.717], [0.747, 6.984, 13.7], [-3.914, 7.048, 13.817], [-0.661, 9.01, 13.758], [-8.788, 6.897, 13.873], [-5.944, 3.01, 13.917], [0.012, 0.914, 13.915], [-7.284, 5.061, 14.031], [-6.741, 10.974, 14.18], [-5.305, 8.902, 14.22], [-7.715, 8.909, 14.455], [-8.326, 2.983, 14.551], [-1.583, 6.993, 14.465], [0.969, 2.991, 14.541], [-4.939, 5.06, 14.562], [-2.341, 0.986, 14.579], [-6.382, 6.99, 16.169], [-0.322, 5.002, 15.986], [-9.701, 4.985, 16.115], [-2.96, 8.983, 16.028], [-3.668, 2.988, 16.032], [2.994, 6.956, 16.02], [-3.269, 6.0, 16.056], [-9.353, 7.997, 16.066], [-6.661, 3.979, 16.121], [0.023, 7.985, 16.045], [-0.68, 2.008, 16.082], [-6.0, 9.976, 16.241], [-4.966, 4.994, 17.584], [1.001, 3.016, 17.566], [-8.324, 2.968, 17.671], [-1.639, 6.989, 17.585], [-2.315, 0.973, 17.58], [-7.706, 9.018, 17.677], [-3.993, 6.992, 18.339], [2.006, 5.001, 18.302], [-7.31, 4.993, 18.353], [-0.641, 8.994, 18.307], [-1.321, 2.989, 18.342], [-6.668, 11.012, 18.378], [-5.347, 8.998, 18.449], [0.688, 6.993, 18.302], [-8.68, 6.998, 18.363], [-5.985, 2.981, 18.3], [-2.652, 4.996, 18.319], [0.038, 0.992, 18.311], [-6.31, 6.987, 19.15], [-0.349, 5.004, 19.099], [-9.625, 4.962, 19.072], [-3.0, 9.013, 18.986], [-3.663, 2.989, 18.998], [3.027, 7.023, 19.052], [-7.648, 9.003, 20.662], [-1.761, 7.011, 20.584], [1.073, 2.978, 20.536], [-8.353, 2.906, 20.68], [-5.099, 4.879, 20.6], [-2.349, 1.056, 20.633], [-4.534, 7.938, 20.674], [1.376, 6.003, 20.514], [-7.983, 5.969, 20.613], [-5.368, 1.986, 20.503], [-2.128, 4.053, 20.612], [-11.336, 4.045, 20.539]]}, "structure_relaxed_in_r2scan": {"lattice_angstrom": [[4.013, 8.027, 0.0], [-12.04, 4.013, 0.0], [0.225, -3.819, 38.278]], "species": ["Cu", "Cu", "Cu", "Cu", "Cu", "Cu", "Cu", "Cu", "Cu", "Cu", "Cu", "Cu", "Cu", "Cu", "Cu", "Cu", "Cu", "Cu", "Cu", "Cu", "Cu", "Cu", "Ge", "Cu", "Cu", "Y", "Y", "Cu", "Ge", "Ge", "Y", "Y", "Ge", "Cu", "Ge", "Cu", "Y", "Ge", "Cu", "Cu", "Y", "Ge", "Y", "Y", "Cu", "Ge", "Ge", "Ge", "Ge", "Ge", "Ge", "Ge", "Ge", "Ge", "Ge", "Ge", "Ge", "Ge", "Ge", "Ge", "Ge", "Ge", "Ge", "Ge", "Ge", "Ge", "Ge", "Ge", "Ge", "Ge", "Ge", "Ge", "Ge", "Ge", "Ge", "Ge", "Ge", "Ge", "Ge", "Ge", "Ge", "Ge", "Ge", "Ge", "Ge", "Ge", "Ge", "Ge", "Ge", "Ge", "Ge", "Ge", "Ge", "Ge", "Ge", "Ge", "Ge", "Ge", "Ge", "Ge", "Ge", "Ge", "Ge", "Ge", "Ge", "Ge", "Ge", "Ge", "Ge", "Ge", "Ge", "Ge", "Ge", "Ge", "Ge", "Ge", "Ge", "Ge", "Ge", "Ge", "Ge", "Ge", "Ge", "Ge", "Ge", "Ge", "Ge", "Ge", "Ge", "Ge", "Ge", "Ge", "Ge", "Ge", "Ge", "Ge", "Ge", "Ge", "Ge", "Ge", "Ge", "Y", "Ge", "Y", "Ge", "Ge", "Ge", "Ge", "Cu", "Y", "Cu", "Y", "Ge", "Cu", "Y", "Y", "Cu", "Y", "Ge", "Cu", "Cu", "Cu", "Cu", "Cu", "Cu", "Cu", "Cu", "Cu", "Cu", "Cu", "Cu", "Cu", "Cu", "Cu", "Cu", "Cu", "Cu", "Cu", "Cu", "Cu", "Cu", "Cu", "Cu", "Cu", "Cu", "Y", "Y", "Y", "Y", "Y", "Y", "Cu", "Cu", "Cu", "Cu", "Cu", "Cu", "Cu", "Cu", "Cu", "Cu", "Cu", "Cu", "Cu", "Cu", "Cu", "Cu", "Cu", "Cu", "Cu", "Cu", "Cu", "Cu", "Cu", "Cu", "Cu", "Cu", "Cu", "Cu", "Cu", "Cu", "Y", "Y", "Y", "Y", "Y", "Y", "Cu", "Cu", "Cu", "Cu", "Cu", "Cu"], "cartesian_positions_angstrom": [[-6.459, 10.801, -16.264], [-1.196, 2.801, -16.249], [-0.558, 8.825, -16.285], [2.196, 4.885, -16.099], [-3.96, 6.918, -15.908], [-4.876, 4.679, -15.787], [-1.467, 6.772, -15.698], [1.171, 2.814, -15.678], [-6.467, 6.557, -15.635], [-7.282, 4.265, -15.529], [-3.495, 2.833, -15.611], [1.844, 8.795, -15.555], [-0.208, 4.769, -15.541], [-9.579, 4.806, -15.472], [-7.486, 8.812, -15.462], [3.301, 6.905, -15.444], [-4.158, 10.017, -15.421], [0.89, 6.768, -14.795], [-5.727, 2.466, -14.775], [0.116, 1.042, -14.573], [-2.683, 5.004, -14.628], [-8.693, 6.987, -14.573], [-5.54, 8.264, -14.193], [0.009, 8.808, -13.874], [2.348, 5.143, -13.502], [-2.752, 7.972, -13.516], [-6.445, 10.883, -13.322], [2.484, 7.818, -13.258], [-8.364, 5.024, -13.259], [-0.489, 5.578, -13.281], [-1.95, 2.647, -13.204], [-5.328, 5.145, -13.105], [-10.683, 6.703, -13.137], [-7.454, 2.774, -13.116], [-5.043, 2.3, -12.28], [-2.479, 5.35, -12.099], [-7.812, 7.597, -11.629], [-8.63, 10.485, -11.535], [-0.02, 1.101, -11.56], [-4.541, 9.15, -11.412], [0.281, 7.761, -11.177], [-3.962, 6.799, -11.02], [0.17, 4.107, -10.77], [-8.076, 3.954, -10.568], [-6.554, 10.099, -10.218], [-2.364, 9.695, -10.219], [-1.989, 1.985, -10.204], [-10.014, 6.031, -10.07], [-6.0, 5.95, -9.97], [-1.854, 6.013, -9.807], [2.007, 6.029, -9.609], [-6.06, 8.183, -8.811], [-10.161, 3.904, -8.636], [-5.947, 3.842, -8.58], [-2.026, 3.891, -8.538], [2.046, 8.179, -8.454], [-1.971, 8.016, -8.442], [-9.965, 7.91, -8.384], [-4.112, 8.059, -7.203], [-8.06, 3.998, -7.178], [-7.887, 8.004, -7.097], [-4.014, 3.997, -7.088], [-0.016, 4.008, -7.07], [0.034, 8.088, -7.044], [-12.006, 4.044, -7.056], [0.008, 2.023, -5.645], [0.0, 6.039, -5.677], [-8.015, 5.99, -5.698], [-8.025, 10.021, -5.685], [-4.013, 2.033, -5.635], [-4.027, 6.065, -5.723], [-4.025, 10.033, -5.717], [-6.02, 10.033, -4.257], [-10.033, 6.02, -4.257], [-6.02, 2.007, -4.257], [-6.02, 6.02, -4.257], [2.007, 6.02, -4.257], [-2.007, 2.007, -4.257], [-2.007, 6.02, -4.257], [-10.033, 4.013, -2.838], [-10.033, 8.027, -2.838], [-6.02, 4.013, -2.838], [-6.02, 8.027, -2.838], [2.007, 8.027, -2.838], [-2.007, 4.013, -2.838], [-2.007, 8.027, -2.838], [-4.013, 8.027, -1.419], [-8.027, 4.013, -1.419], [0.0, 8.027, -1.419], [-4.013, 4.013, -1.419], [-8.027, 8.027, -1.419], [0.0, 0.0, -1.419], [0.0, 4.013, -1.419], [-4.013, 10.033, 0.0], [-8.027, 6.02, 0.0], [-4.013, 2.007, 0.0], [-4.013, 6.02, 0.0], [-8.027, 10.033, 0.0], [0.0, 2.007, 0.0], [0.0, 6.02, 0.0], [-2.007, 6.02, 1.419], [-6.02, 2.007, 1.419], [2.007, 6.02, 1.419], [-2.007, 2.007, 1.419], [-6.02, 6.02, 1.419], [-6.02, 10.033, 1.419], [-10.033, 6.02, 1.419], [-2.007, 8.027, 2.838], [-6.02, 4.013, 2.838], [2.007, 8.027, 2.838], [-2.007, 4.013, 2.838], [-6.02, 8.027, 2.838], [-10.033, 4.013, 2.838], [-10.033, 8.027, 2.838], [0.0, 4.013, 4.257], [0.0, 8.027, 4.257], [-8.027, 8.027, 4.257], [0.0, 0.0, 4.257], [-4.013, 4.013, 4.257], [-4.013, 8.027, 4.257], [-8.027, 4.013, 4.257], [0.033, 6.015, 5.709], [-3.96, 2.005, 5.693], [-8.122, 10.019, 5.701], [-0.007, 2.013, 5.601], [-3.967, 6.023, 5.605], [-4.044, 10.046, 5.684], [-8.03, 6.019, 5.717], [-2.021, 6.018, 7.039], [-1.901, 1.985, 7.088], [-1.987, 10.01, 7.076], [-6.111, 9.915, 7.081], [-5.869, 6.038, 7.091], [-10.184, 6.105, 7.14], [1.971, 6.011, 7.274], [-2.212, 7.953, 8.498], [-1.936, 4.017, 8.464], [-10.234, 3.91, 8.495], [2.137, 8.094, 8.619], [-5.938, 3.96, 8.622], [-6.06, 8.012, 8.673], [-8.079, 5.89, 8.95], [1.979, 4.198, 9.0], [-3.982, 9.949, 9.613], [-0.124, 8.62, 9.595], [-3.827, 3.183, 9.827], [-0.261, 4.898, 10.064], [3.998, 7.883, 10.401], [-9.638, 4.101, 10.758], [-7.728, 8.807, 11.066], [-2.059, 3.959, 11.5], [-1.793, 7.096, 11.49], [-4.735, 7.964, 11.636], [1.454, 5.945, 11.487], [-5.194, 5.051, 11.58], [1.025, 2.695, 11.605], [-5.334, 2.063, 11.553], [-2.347, 0.957, 11.714], [-8.094, 5.91, 11.739], [-7.523, 3.508, 12.051], [-5.507, 10.219, 12.227], [-0.311, 4.968, 12.946], [-3.12, 9.242, 12.961], [3.221, 6.884, 12.914], [-6.408, 7.106, 13.164], [-3.66, 3.051, 13.117], [-9.644, 4.666, 13.154], [-2.617, 5.026, 13.761], [2.027, 4.941, 13.69], [-1.293, 2.955, 13.757], [0.749, 6.987, 13.718], [-3.902, 7.043, 13.817], [-0.658, 9.009, 13.772], [-8.788, 6.887, 13.852], [-5.929, 3.017, 13.907], [0.015, 0.904, 13.917], [-7.282, 5.055, 14.042], [-6.743, 10.958, 14.19], [-5.306, 8.898, 14.221], [-7.725, 8.9, 14.473], [-8.326, 2.978, 14.573], [-1.576, 6.994, 14.507], [0.978, 2.978, 14.584], [-4.932, 5.059, 14.61], [-2.337, 0.982, 14.596], [-6.379, 6.99, 16.188], [-0.324, 4.991, 16.02], [-9.701, 4.981, 16.142], [-2.98, 8.977, 16.043], [-3.679, 2.983, 16.042], [3.001, 6.953, 16.041], [-3.257, 6.004, 16.075], [-9.352, 7.989, 16.061], [-6.656, 3.974, 16.115], [0.039, 7.973, 16.056], [-0.684, 1.999, 16.092], [-6.001, 9.966, 16.243], [-4.968, 4.994, 17.561], [1.0, 3.009, 17.552], [-8.318, 2.966, 17.645], [-1.634, 6.994, 17.581], [-2.315, 0.974, 17.572], [-7.707, 9.016, 17.662], [-3.996, 6.992, 18.338], [2.005, 4.992, 18.299], [-7.31, 4.991, 18.348], [-0.633, 8.994, 18.311], [-1.324, 2.993, 18.342], [-6.665, 11.011, 18.373], [-5.342, 8.996, 18.438], [0.693, 6.99, 18.315], [-8.681, 6.999, 18.352], [-5.988, 2.982, 18.302], [-2.653, 5.0, 18.34], [0.031, 0.987, 18.306], [-6.313, 6.992, 19.154], [-0.343, 4.998, 19.103], [-9.628, 4.97, 19.088], [-2.991, 9.006, 19.0], [-3.66, 2.988, 19.009], [3.033, 7.012, 19.066], [-7.664, 8.997, 20.658], [-1.736, 7.001, 20.579], [1.031, 2.971, 20.527], [-8.356, 2.917, 20.641], [-5.087, 4.896, 20.536], [-2.346, 1.04, 20.623], [-4.522, 7.945, 20.665], [1.379, 5.986, 20.512], [-8.002, 5.988, 20.589], [-5.354, 1.98, 20.497], [-2.116, 4.028, 20.619], [-11.34, 4.047, 20.528]]}}, {"contact_face": "(11-21)", "contact_strains_percent": [3.7, -5.5], "area_angstrom2": 80.5, "formula": "Cu66Ge78Y18", "electron_barrier_eV": 0.41, "hole_barrier_eV": 0.25, "interface_energy_J_per_m2": 0.22, "rough_electron_barriers_at_the_semiconductors_upper_and_lower_faces_from_the_field_in_its_middle_eV": [0.17, 0.64], "depth_of_the_deepest_atom_whose_bonding_differs_from_the_bulks_angstrom": 4.3, "k_mesh": [4, 4, 1], "largest_force_eV_per_angstrom": 0.064, "relaxation_settled": true, "thickest_mixed_layer_angstrom": 2.8, "contact_atoms": 84, "contact_atoms_over_3.6_angstrom_from_the_semiconductors": 52, "structure_from_the_learned_potential": {"lattice_angstrom": [[4.013, 8.027, 0.0], [-8.027, 4.013, 0.0], [-1.698, -3.717, 37.464]], "species": ["Cu", "Cu", "Cu", "Cu", "Y", "Cu", "Cu", "Y", "Cu", "Cu", "Cu", "Cu", "Cu", "Cu", "Y", "Cu", "Ge", "Cu", "Cu", "Ge", "Y", "Cu", "Cu", "Cu", "Ge", "Ge", "Ge", "Ge", "Y", "Ge", "Y", "Ge", "Ge", "Ge", "Ge", "Ge", "Ge", "Ge", "Ge", "Ge", "Ge", "Ge", "Ge", "Ge", "Ge", "Ge", "Ge", "Ge", "Ge", "Ge", "Ge", "Ge", "Ge", "Ge", "Ge", "Ge", "Ge", "Ge", "Ge", "Ge", "Ge", "Ge", "Ge", "Ge", "Ge", "Ge", "Ge", "Ge", "Ge", "Ge", "Ge", "Ge", "Ge", "Ge", "Ge", "Ge", "Ge", "Ge", "Ge", "Ge", "Ge", "Ge", "Ge", "Ge", "Ge", "Ge", "Ge", "Ge", "Ge", "Ge", "Ge", "Ge", "Ge", "Ge", "Ge", "Ge", "Ge", "Ge", "Y", "Y", "Ge", "Ge", "Ge", "Ge", "Y", "Cu", "Cu", "Cu", "Y", "Cu", "Cu", "Cu", "Cu", "Cu", "Cu", "Cu", "Cu", "Cu", "Cu", "Y", "Cu", "Cu", "Y", "Cu", "Cu", "Cu", "Cu", "Cu", "Y", "Y", "Cu", "Cu", "Cu", "Cu", "Cu", "Cu", "Cu", "Cu", "Cu", "Cu", "Y", "Y", "Cu", "Cu", "Cu", "Cu", "Cu", "Cu", "Cu", "Cu", "Cu", "Cu", "Y", "Y", "Cu", "Cu", "Cu", "Cu", "Cu", "Cu", "Cu", "Cu"], "cartesian_positions_angstrom": [[0.895, 7.146, -16.052], [-5.127, 5.126, -15.961], [0.049, 9.236, -15.048], [-1.268, 6.536, -15.051], [-4.549, 9.872, -14.891], [-7.277, 4.551, -14.96], [0.407, 4.833, -14.898], [-2.546, 3.838, -14.888], [-5.95, 7.168, -14.888], [-1.607, 0.881, -14.863], [-5.617, 2.876, -14.863], [-3.608, 6.85, -14.856], [-1.994, 8.606, -13.935], [-0.018, 2.536, -13.804], [0.639, 7.266, -13.088], [-4.368, 2.31, -12.831], [3.53, 8.118, -12.764], [1.65, 4.416, -12.717], [-2.276, 6.334, -12.796], [-4.014, 8.016, -12.638], [-5.548, 5.201, -12.702], [-0.668, 4.566, -12.551], [-2.755, 10.455, -12.537], [-1.998, 1.976, -12.322], [-2.968, 4.187, -11.957], [0.237, 2.677, -11.258], [0.229, 8.988, -10.832], [-3.375, 6.442, -10.558], [-4.803, 9.96, -10.596], [-1.86, 10.228, -10.224], [-0.367, 6.007, -9.906], [-1.772, 2.07, -9.728], [-5.783, 6.128, -9.746], [-2.185, 8.127, -8.761], [2.025, 7.865, -8.647], [-2.101, 4.18, -8.525], [-5.972, 4.011, -8.528], [1.904, 4.221, -8.533], [-0.039, 8.021, -7.217], [-4.026, 11.988, -7.132], [-4.075, 8.091, -7.128], [-0.075, 4.015, -7.065], [-4.02, 4.011, -7.056], [-0.001, 9.995, -5.7], [-4.02, 6.057, -5.691], [-4.004, 10.037, -5.657], [-0.0, 1.97, -5.695], [-0.007, 6.05, -5.691], [2.007, 6.02, -4.257], [-2.007, 2.007, -4.257], [-2.007, 6.02, -4.257], [-2.007, 10.033, -4.257], [-6.02, 6.02, -4.257], [2.007, 8.027, -2.838], [-2.007, 4.013, -2.838], [-2.007, 8.027, -2.838], [-6.02, 4.013, -2.838], [-6.02, 8.027, -2.838], [-4.013, 8.027, -1.419], [0.0, 0.0, -1.419], [0.0, 4.013, -1.419], [0.0, 8.027, -1.419], [-4.013, 4.013, -1.419], [-4.013, 10.033, 0.0], [0.0, 2.007, 0.0], [0.0, 6.02, 0.0], [0.0, 10.033, 0.0], [-4.013, 6.02, 0.0], [-2.007, 6.02, 1.419], [-2.007, 10.033, 1.419], [-6.02, 6.02, 1.419], [2.007, 6.02, 1.419], [-2.007, 2.007, 1.419], [-2.007, 8.027, 2.838], [-6.02, 4.013, 2.838], [-6.02, 8.027, 2.838], [2.007, 8.027, 2.838], [-2.007, 4.013, 2.838], [0.0, 4.013, 4.257], [0.0, 8.027, 4.257], [-4.013, 4.013, 4.257], [-4.013, 8.027, 4.257], [0.0, 0.0, 4.257], [-0.034, 6.04, 5.666], [0.014, 10.032, 5.677], [-3.994, 6.03, 5.754], [-4.078, 10.013, 5.698], [0.063, 1.999, 5.647], [1.904, 5.88, 7.118], [-1.894, 2.004, 7.069], [-2.038, 10.026, 7.071], [-1.922, 6.106, 7.239], [-6.057, 6.079, 7.168], [2.054, 7.892, 8.473], [-1.266, 4.032, 8.549], [1.57, 4.045, 8.797], [-1.92, 8.186, 8.791], [-5.96, 4.013, 8.566], [-3.789, 2.209, 9.172], [-3.999, 6.038, 9.42], [-4.229, 8.962, 9.902], [-3.977, 11.476, 9.836], [0.63, 7.69, 10.554], [-2.175, 4.115, 10.902], [0.445, 2.93, 11.488], [-4.44, 3.673, 11.684], [1.747, 5.696, 11.608], [-0.673, 5.922, 11.74], [-1.807, 8.91, 11.823], [2.917, 8.241, 11.83], [-2.83, 1.868, 11.867], [-6.766, 3.973, 11.822], [-4.679, 7.912, 11.942], [-3.008, 6.192, 12.031], [-5.209, 5.641, 12.876], [0.846, 7.597, 13.035], [1.965, 3.648, 13.922], [0.676, 1.08, 13.901], [-5.672, 3.343, 13.905], [-2.592, 4.218, 13.946], [0.37, 5.341, 13.922], [-1.345, 6.998, 13.964], [3.375, 6.332, 13.972], [-1.659, 1.311, 13.997], [-0.016, 9.668, 14.017], [-3.683, 7.332, 14.077], [-2.124, 9.087, 15.054], [-0.1, 3.066, 15.061], [0.46, 7.786, 16.088], [-5.554, 5.803, 16.065], [-4.23, 8.479, 16.161], [-2.222, 2.431, 16.15], [-2.877, 11.165, 16.102], [-0.882, 5.135, 16.094], [1.46, 4.795, 16.102], [-4.561, 2.814, 16.102], [-0.516, 0.791, 16.114], [-2.532, 6.814, 16.157], [3.019, 6.541, 17.179], [-3.004, 4.525, 17.184], [-2.447, 9.278, 18.266], [-0.423, 3.249, 18.243], [0.899, 5.933, 18.254], [-5.154, 3.927, 18.237], [2.218, 8.607, 18.233], [-3.8, 6.606, 18.251], [-1.446, 6.243, 18.277], [-7.481, 4.245, 18.277], [-3.486, 2.246, 18.262], [-5.471, 8.272, 18.278], [0.097, 7.997, 19.325], [-5.926, 5.989, 19.333], [2.664, 6.736, 20.42], [-3.383, 4.704, 20.337], [-2.021, 7.38, 20.42], [-0.007, 1.356, 20.427], [-0.683, 10.05, 20.444], [1.337, 4.052, 20.431], [-4.359, 7.704, 20.416], [-2.346, 1.681, 20.366], [-6.368, 3.697, 20.43], [-0.313, 5.733, 20.405]]}, "structure_relaxed_in_r2scan": {"lattice_angstrom": [[4.013, 8.027, 0.0], [-8.027, 4.013, 0.0], [-1.716, -3.711, 37.454]], "species": ["Cu", "Cu", "Cu", "Cu", "Y", "Cu", "Cu", "Y", "Cu", "Cu", "Cu", "Cu", "Cu", "Cu", "Y", "Cu", "Ge", "Cu", "Cu", "Ge", "Y", "Cu", "Cu", "Cu", "Ge", "Ge", "Ge", "Ge", "Y", "Ge", "Y", "Ge", "Ge", "Ge", "Ge", "Ge", "Ge", "Ge", "Ge", "Ge", "Ge", "Ge", "Ge", "Ge", "Ge", "Ge", "Ge", "Ge", "Ge", "Ge", "Ge", "Ge", "Ge", "Ge", "Ge", "Ge", "Ge", "Ge", "Ge", "Ge", "Ge", "Ge", "Ge", "Ge", "Ge", "Ge", "Ge", "Ge", "Ge", "Ge", "Ge", "Ge", "Ge", "Ge", "Ge", "Ge", "Ge", "Ge", "Ge", "Ge", "Ge", "Ge", "Ge", "Ge", "Ge", "Ge", "Ge", "Ge", "Ge", "Ge", "Ge", "Ge", "Ge", "Ge", "Ge", "Ge", "Ge", "Ge", "Y", "Y", "Ge", "Ge", "Ge", "Ge", "Y", "Cu", "Cu", "Cu", "Y", "Cu", "Cu", "Cu", "Cu", "Cu", "Cu", "Cu", "Cu", "Cu", "Cu", "Y", "Cu", "Cu", "Y", "Cu", "Cu", "Cu", "Cu", "Cu", "Y", "Y", "Cu", "Cu", "Cu", "Cu", "Cu", "Cu", "Cu", "Cu", "Cu", "Cu", "Y", "Y", "Cu", "Cu", "Cu", "Cu", "Cu", "Cu", "Cu", "Cu", "Cu", "Cu", "Y", "Y", "Cu", "Cu", "Cu", "Cu", "Cu", "Cu", "Cu", "Cu"], "cartesian_positions_angstrom": [[0.909, 7.14, -16.039], [-5.119, 5.126, -15.949], [0.041, 9.229, -15.044], [-1.273, 6.533, -15.022], [-4.534, 9.868, -14.916], [-7.287, 4.544, -14.957], [0.42, 4.847, -14.895], [-2.531, 3.819, -14.927], [-5.946, 7.187, -14.862], [-1.608, 0.869, -14.84], [-5.63, 2.873, -14.874], [-3.611, 6.844, -14.829], [-2.002, 8.603, -13.92], [-0.022, 2.547, -13.826], [0.661, 7.263, -13.089], [-4.393, 2.317, -12.876], [3.536, 8.148, -12.733], [1.624, 4.425, -12.664], [-2.28, 6.372, -12.761], [-4.038, 8.039, -12.601], [-5.568, 5.206, -12.706], [-0.702, 4.58, -12.586], [-2.773, 10.454, -12.511], [-2.028, 1.99, -12.382], [-3.002, 4.193, -11.992], [0.211, 2.643, -11.28], [0.221, 9.032, -10.853], [-3.359, 6.385, -10.512], [-4.773, 9.953, -10.528], [-1.852, 10.211, -10.197], [-0.329, 6.01, -9.884], [-1.781, 2.084, -9.736], [-5.795, 6.111, -9.744], [-2.157, 8.127, -8.709], [2.017, 7.871, -8.639], [-2.101, 4.2, -8.531], [-5.98, 4.002, -8.51], [1.903, 4.21, -8.528], [-0.036, 8.031, -7.18], [-4.039, 11.995, -7.113], [-4.075, 8.085, -7.115], [-0.074, 4.012, -7.066], [-4.018, 4.012, -7.054], [-0.001, 10.016, -5.683], [-4.02, 6.046, -5.687], [-4.003, 10.04, -5.651], [-0.002, 1.979, -5.688], [-0.007, 6.036, -5.683], [2.007, 6.02, -4.257], [-2.007, 2.007, -4.257], [-2.007, 6.02, -4.257], [-2.007, 10.033, -4.257], [-6.02, 6.02, -4.257], [2.007, 8.027, -2.838], [-2.007, 4.013, -2.838], [-2.007, 8.027, -2.838], [-6.02, 4.013, -2.838], [-6.02, 8.027, -2.838], [-4.013, 8.027, -1.419], [0.0, 0.0, -1.419], [0.0, 4.013, -1.419], [0.0, 8.027, -1.419], [-4.013, 4.013, -1.419], [-4.013, 10.033, 0.0], [0.0, 2.007, 0.0], [0.0, 6.02, 0.0], [0.0, 10.033, 0.0], [-4.013, 6.02, 0.0], [-2.007, 6.02, 1.419], [-2.007, 10.033, 1.419], [-6.02, 6.02, 1.419], [2.007, 6.02, 1.419], [-2.007, 2.007, 1.419], [-2.007, 8.027, 2.838], [-6.02, 4.013, 2.838], [-6.02, 8.027, 2.838], [2.007, 8.027, 2.838], [-2.007, 4.013, 2.838], [0.0, 4.013, 4.257], [0.0, 8.027, 4.257], [-4.013, 4.013, 4.257], [-4.013, 8.027, 4.257], [0.0, 0.0, 4.257], [-0.026, 6.035, 5.67], [0.01, 10.027, 5.665], [-4.006, 6.034, 5.728], [-4.105, 10.011, 5.683], [0.027, 2.005, 5.639], [1.906, 5.892, 7.143], [-1.923, 2.001, 7.086], [-2.052, 10.031, 7.009], [-1.946, 6.094, 7.213], [-6.07, 6.114, 7.111], [2.091, 7.89, 8.53], [-1.263, 4.031, 8.564], [1.589, 4.03, 8.817], [-1.928, 8.204, 8.715], [-5.927, 4.02, 8.442], [-3.808, 2.19, 9.196], [-4.03, 6.02, 9.398], [-4.142, 8.932, 9.849], [-3.873, 11.435, 9.81], [0.687, 7.66, 10.597], [-2.175, 4.108, 10.896], [0.435, 2.918, 11.541], [-4.425, 3.665, 11.708], [1.748, 5.697, 11.664], [-0.683, 5.909, 11.73], [-1.803, 8.883, 11.86], [2.939, 8.208, 11.806], [-2.794, 1.875, 11.869], [-6.75, 3.972, 11.826], [-4.694, 7.91, 11.908], [-3.027, 6.184, 12.0], [-5.206, 5.649, 12.888], [0.86, 7.618, 13.062], [1.985, 3.662, 13.919], [0.682, 1.089, 13.909], [-5.659, 3.368, 13.912], [-2.568, 4.258, 13.966], [0.375, 5.34, 13.918], [-1.332, 6.991, 13.966], [3.369, 6.347, 13.971], [-1.646, 1.321, 13.988], [0.001, 9.698, 14.026], [-3.668, 7.343, 14.054], [-2.125, 9.104, 15.034], [-0.08, 3.072, 15.079], [0.475, 7.796, 16.077], [-5.535, 5.796, 16.061], [-4.225, 8.496, 16.142], [-2.217, 2.447, 16.133], [-2.887, 11.152, 16.11], [-0.878, 5.144, 16.099], [1.463, 4.8, 16.106], [-4.561, 2.826, 16.106], [-0.501, 0.807, 16.12], [-2.523, 6.827, 16.141], [3.02, 6.542, 17.172], [-2.996, 4.531, 17.188], [-2.431, 9.264, 18.25], [-0.431, 3.251, 18.243], [0.899, 5.953, 18.258], [-5.156, 3.932, 18.252], [2.213, 8.602, 18.235], [-3.799, 6.61, 18.239], [-1.444, 6.253, 18.277], [-7.484, 4.24, 18.281], [-3.483, 2.25, 18.25], [-5.479, 8.275, 18.267], [0.106, 8.006, 19.339], [-5.923, 5.994, 19.332], [2.682, 6.733, 20.412], [-3.372, 4.707, 20.335], [-2.031, 7.391, 20.407], [-0.007, 1.367, 20.421], [-0.694, 10.055, 20.443], [1.326, 4.053, 20.426], [-4.366, 7.71, 20.397], [-2.349, 1.705, 20.361], [-6.374, 3.7, 20.44], [-0.324, 5.73, 20.406]]}}], "notes_on_the_results": {"notes": ["at electron barriers under 0.28 eV the Fermi level is inside r²SCAN's own conduction band, whose electrons may hold the barrier up", "at hole barriers under 0.02 eV the Fermi level is inside r²SCAN's own valence band, whose holes may hold the barrier up", "in all of its cells the two crystals have mixed, so the interface isn't abrupt: the barrier there is that of the mixed layer found, and not of the contact's own crystal and face, and the interface energy includes the heat of that reaction, as far as this thin cell and short search let it go", "the search could add or remove atoms at the chemical potentials given, as if from a reservoir, and the interface energy includes what that gained; had the two crystals been their only source, with pure elements left over, the same cells would give 0.48 J/m², or less if those elements reacted in turn"]}, "run_times": ["structure search with the learned potential PET-MAD, 2 runs (162 to 233 atoms): 626 to 1,892 s each on 16 vCPUs (AMD EPYC, Intel Xeon).", "r²SCAN relaxation in our DFT code (233 atoms): 333 s on 60 vCPUs (Intel Xeon).", "r²SCAN single point in our DFT code (233 atoms): 949 s on 60 vCPUs (AMD EPYC).", "r²SCAN relaxation in our DFT code (162 atoms): 452 s on 16 vCPUs (Intel Xeon).", "r²SCAN single point in our DFT code (162 atoms): 388 s on 60 vCPUs (Intel Xeon)."]}